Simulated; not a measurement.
{"formula": "Mg4Te3S", "space_group": "Pmm2", "property": "lattice thermal conductivity", "of": {"temperature_K": 300}, "method": {"name": "the phonons' Boltzmann equation with three-phonon, four-phonon and isotope scattering, and wave-like tunnelling between branches, on forces from r²SCAN+rVV10", "program": "The DFT code, phono3py 4.13 and FourPhonon 1.3, with our own scripts for the force constants", "known_error": "In our test of r²SCAN near 300 K on 44 crystals that are bonded in three dimensions, it lay typically 13% above single crystals' measured values and 50% above polycrystals', and one in ten was off by a factor of 2."}, "notes": ["Te and S are ordered here on sites with like surroundings, over which a real sample may mix them at random. The conductivity is the ordered model's. Scattering by disorder is left out, so the disordered alloy's may be several times lower, above all where it mixes unlike masses.", "The conductivity is a mean over directions, for the perfect lattice as it is at 0 K, whether or not that survives to this temperature.", "The force constants were fitted to the forces in 178 randomly displaced supercells, with Born charges found by perturbation theory with r²SCAN.", "The strongest bonds set the cubic forces' share, which says little of a loosely held atom.", "The carriers' medians are weighted by the heat that each mode carries, and that of the free path needn't be the product of the other two. These medians follow whichever modes still carry the heat, so more scattering can raise them.", "Branches are counted from the lowest at each wavevector.", "The phonons' mesh has 1,309 wavevectors, and a listed mode's share of the heat is that of all its equivalent wavevectors together. The modes nearest Γ also stand for the longer waves that the mesh misses, so their shares, and those of the lowest frequencies, depend on the mesh.", "Tunnelling between branches is in the conductivity, and is left out of the shares of the heat and of the medians.", "The grains' walls are taken to scatter every phonon. The values by axis within one grain have the bulk crystal's tunnelling.", "An element's sites are numbered in the order in which the structure lists them.", "Wavevectors q are in the reciprocal axes of the conventional cell.", "The values leave out spin–orbit coupling.", "The remaining notes are on the crystal's structure and ground state.", "The gap in r²SCAN+rVV10 is typically 20 to 30% too narrow, by our tests."], "caution": "The crystal's structure or ground state is in some doubt; see the notes after the results.", "values": {"conductivity_W_per_m_K": 7.9, "conductivity_by_axis_W_per_m_K": {"a": 9.5, "b": 7.2, "c": 7.0}, "isotopically_pure_conductivity_W_per_m_K": 8.2, "conductivity_in_100_nm_grains_W_per_m_K": 4.0, "conductivity_by_axis_within_one_100_nm_grain_W_per_m_K": {"a": 5.3, "b": 3.6, "c": 3.0}, "frequency_below_which_heat_is_carried_in_100_nm_grains_cm-1": {"50%": 49, "90%": 103}, "percent_of_heat_by_the_lowest_three_branches_in_100_nm_grains": 54, "lattice_thermal_diffusivity_mm2_per_s": 6.2, "isochoric_heat_capacity_MJ_per_m3_K": 1.27, "heat_carriers": {"median_free_path_nm": 92, "median_speed_km_per_s": 2.0, "median_lifetime_ps": 45, "percent_of_heat_capacity_that_carries_half_the_heat": 1.5}, "frequency_below_which_heat_is_carried_cm-1": {"50%": 37, "90%": 76}, "percent_of_heat_by_frequency_cm-1": {"0 to 20": 19, "20 to 40": 35, "40 to 60": 26, "60 to 80": 10, "80 to 100": 3, "100 to 120": 1, "over 120": 4}, "percent_of_heat_by_branch": {"1": 22, "2": 30, "3": 19, "4": 7, "5": 5, "6": 6, "7 to 24": 11}, "modes_that_carry_the_most_heat": [{"branch": 2, "at": "q = (0, 0, 1/11)", "equivalent_wavevectors": 2, "frequency_cm-1": 12, "speed_km_per_s": 2.4, "lifetime_ps": 700, "percent_of_heat": 2.5}, {"branch": 2, "at": "q = (1/17, 0, 0)", "equivalent_wavevectors": 2, "frequency_cm-1": 11, "speed_km_per_s": 2.6, "lifetime_ps": 580, "percent_of_heat": 2.1}, {"branch": 3, "at": "q = (1/17, 1/7, 1/11)", "equivalent_wavevectors": 8, "frequency_cm-1": 35, "speed_km_per_s": 3.8, "lifetime_ps": 68, "percent_of_heat": 1.9}, {"branch": 1, "at": "q = (0, 0, 1/11)", "equivalent_wavevectors": 2, "frequency_cm-1": 12, "speed_km_per_s": 2.4, "lifetime_ps": 540, "percent_of_heat": 1.9}, {"branch": 3, "at": "q = (0, 1/7, 1/11)", "equivalent_wavevectors": 4, "frequency_cm-1": 33, "speed_km_per_s": 4.3, "lifetime_ps": 79, "percent_of_heat": 1.7}, {"branch": 3, "at": "q = (0, 1/7, 0)", "equivalent_wavevectors": 2, "frequency_cm-1": 23, "speed_km_per_s": 4.2, "lifetime_ps": 130, "percent_of_heat": 1.7}, {"branch": 3, "at": "q = (1/17, 0, 0)", "equivalent_wavevectors": 2, "frequency_cm-1": 19, "speed_km_per_s": 4.2, "lifetime_ps": 170, "percent_of_heat": 1.6}, {"branch": 3, "at": "q = (1/17, 1/7, 0)", "equivalent_wavevectors": 4, "frequency_cm-1": 28, "speed_km_per_s": 3.9, "lifetime_ps": 87, "percent_of_heat": 1.4}], "heat_capacity_weighted_anharmonic_linewidth_percent_of_frequency": 0.86, "cubic_forces_at_classical_thermal_displacements_percent_of_harmonic": 22, "four_phonon_percent_of_heat_carrying_phonons_scattering": 14, "tunnelling_percent_of_conductivity": 1}, "structure": {"cell": {"a": 4.413, "b": 8.891, "c": 6.171}, "sites": [["Mg", "1a", 0, 0, 0], ["Mg", "1b", 0, 0.5, 0.0623], ["Mg", "2h", 0.5, 0.2737, 0.4969], ["Te", "1c", 0.5, 0, 0.2703], ["Te", "2g", 0, 0.2645, 0.7666], ["S", "1d", 0.5, 0.5, 0.2635]], "relaxed_in": "r²SCAN+rVV10", "starting_structure": "a calculated one from the Materials Project"}, "ground_state": {"method": "r²SCAN+rVV10", "program": "dft", "energy_above_hull_meV_per_atom": 44, "magnetic_order": "none"}, "notes_on_the_results": {"notes": ["The conductivity would be 18% higher without four-phonon scattering, and 2% lower in the relaxation-time approximation.", "Our own correction for the longest sound waves, which phono3py's mesh samples poorly, gives 10% of the conductivity.", "By the fitted force constants, the lowest optical mode at Γ is 48 cm⁻¹, moving the atoms mostly along a, with 86% of its kinetic energy on Te (86% on Te2) and 14% on Mg (14% on Mg3); and the lowest mode of the waves that double the cell, at q = (0, 1/2, 0), is 27 cm⁻¹, moving the atoms mostly along a, with 85% of its kinetic energy on Te (49% on Te1 and 36% on Te2) and 15% on Mg. Under 40 cm⁻¹ the fit can be off by tens of cm⁻¹, and can hide a weak instability.", "A separate calculation of its harmonic spectrum, by frozen waves, found no imaginary mode at its own wavevectors.", "The remaining notes are on the crystal's structure and ground state.", "Another structure of this formula, one from Alexandria in space group Pmn2_1, lies 15 meV per atom below the crystal."]}, "run_times": {"this_property": ["Drawing of randomly displaced supercells: 1 s on 4 vCPUs (Intel Xeon).", "r²SCAN+rVV10 single point, 176 runs: from 6 s (24 atoms, 12 k-points) to 24 s (40 atoms, 12 k-points) on 16 vCPUs (AMD EPYC), summing to 35 min.", "r²SCAN+rVV10 single point, 6 runs (24 atoms, 8 k-points): 12 to 19 s each on 4 vCPUs (AMD EPYC), summing to 1.7 min.", "r²SCAN DFPT permittivity and Born charges with their ground state (8 atoms, 72 k-points, further k-points of its own for the field's response): 2.3 min on 4 vCPUs (Intel Xeon Platinum 8488C).", "phono3py and FourPhonon, phonon Boltzmann transport with three-phonon scattering and randomly sampled four-phonon processes, after a fit of force constants to given forces (8 atoms, 1,309 three-phonon q-points): 3.6 min on 16 vCPUs (AMD EPYC).", "Together these used 10 vCPU-hours."]}}